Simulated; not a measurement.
{"formula": "Tb7RhI12", "space_group": "R-3", "property": "point defect", "of": {"defect": "Br on I's site", "site": ["I", "18f", 0.0507, 0.1817, 0.8401]}, "method": {"name": "r²SCAN+rVV10 supercell at one k-point, searched from several starting structures in PBEsol, corrected for its size, and set against HSE06's band edges", "program": "VASP 6.6.1, with our DFT code for the band edges and the permittivity, and pydefect 0.10.1 for the correction"}, "notes": ["Charges from +2 to −2 were calculated, in a supercell of 60 atoms whose images lie 10.7 Å apart. There, at one mean-value k-point, away from Γ, VASP relaxed 16 defect structures with PBEsol, and then, with r²SCAN+rVV10, the best at each charge that the defect held. A relaxation stops, often at its first step in the second functional, once it is predicted to gain under 4 meV more in the first or 8 meV in the second, and that gain is counted. One that runs out of steps may have up to 50 meV left. The size correction (after Kumagai and Oba) uses a static permittivity of 10.1 to 18.6 by axis, from our DFT code's perturbation theory with r²SCAN. That functional gives this crystal a direct gap of only 0.19 eV, so the permittivity is a rough one, from a coarse k-mesh that avoids the points of high symmetry. Of two sites it is on the one that is lowest at a charge of 0, by 0.07 eV in PBEsol. Its other charges were started only there, and on another site its levels may differ.", "An electron that might trap itself beside it wasn't sought. Only the nearest neighbours are listed, so longer bonds may be left out.", "The remaining notes are on the crystal's structure and ground state.", "Tb is calculated as trivalent, with its 4f electrons held in the core, so their moment and levels are left out. Its PAW file is pslibrary's, regenerated with an added f projector that was set by agreement with VASP.", "The ground state's values with spin–orbit coupling are our DFT code's without it, plus the changes that VASP finds in r²SCAN, since our DFT code can't add it with our PAW files that hold 4f electrons in the core."], "caution": "Some of these results are doubtful; see the notes after them.", "structure": {"cell": {"a": 15.436, "c": 10.733}, "sites": [["Tb", "3a", 0, 0, 0], ["Tb", "18f", 0.0442, 0.16, 0.3591], ["Rh", "3b", 0, 0, 0.5], ["I", "18f", 0.016, 0.5876, 0.16], ["I", "18f", 0.0507, 0.1817, 0.8401]], "relaxed_in": "r²SCAN+rVV10", "starting_structure": "a calculated one from the Materials Project"}, "values": {"stable_charges": null, "transition_levels": null, "formation_energy_with_fermi_level_at_valence_band_top_eV": null, "formation_energy_with_fermi_level_in_mid_gap_eV": null}, "ground_state": {"method": "r²SCAN+rVV10", "program": "our DFT code", "energy_above_hull_meV_per_atom": 0, "magnetic_order_without_4f_moments": "none"}, "notes_on_the_results": {"notes": ["The band edges are HSE06's, by our DFT code, 0.4 eV apart. Aligned by the mean electrostatic potential, HSE06's valence-band top lies 0.13 eV below r²SCAN+rVV10's, and its conduction-band bottom 0.18 eV above r²SCAN+rVV10's, whose gap is 0.14 eV with the supercell's settings. These values leave out spin–orbit coupling, which hardly changes the ground state's gap. The 4f electrons of Tb are held in the core, so any band edge, level or trapping that they would bring is left out. Unless it is said below, a deep level stays put while those edges move, so its depth changes by that edge's shift.", "The defect's levels aren't settled, since not every starting structure settled in the search for a distortion that traps a hole there.", "What follows is what came out all the same, and none of it is settled. The states that are counted give no level in the gap.", "At a charge of 0, it has 3 Tb at 2.83 to 3.01 Å, where I had 3 Tb at 3.04 to 3.20 Å, and lies 0.3 Å off the site.", "Formation energy, not settled: 0.04 eV with the Fermi level in mid-gap (0.04 eV at the valence-band top and 0.04 eV at the conduction-band bottom), under the conditions of growth that favour the defect most, with chemical potentials, counted from the elements at 0 K, of −2.79 eV for Br and −2.12 eV for I, in equilibrium with solid Tb₆RhI₁₀ (structure by analogy) and solid TbBr₂ (structure by analogy).", "Not every starting structure settled in the search for a distortion that traps a hole at a charge of 0, so a lower state at a charge of +1 may have been missed.", "The remaining notes are on the crystal's structure and ground state.", "The ground state's band edges weren't searched for again with spin–orbit coupling, so its gap with that may be too wide.", "In r²SCAN+rVV10, a gap as narrow as this crystal's is often half the real one, or less."], "on_the_method": {"known_error": "This sort of defect wasn't checked systematically, but donors' levels deeper than 0.1 eV were 0.4 eV from measured ones on average, and anion vacancies' 0.6 eV; formation energies were 0.5 eV off for Schottky and Frenkel pairs, nearly all in halides, and a like calculation of neutral oxygen vacancies was 0.8 eV off."}}, "run_times": {"this_property": ["Our DFT code, r²SCAN single point (20 atoms, 3×3×3 k-mesh): 43 s on 4 vCPUs (Intel Xeon).", "Our DFT code, r²SCAN single point (20 atoms, 4×4×4 k-mesh): 16 s on 16 vCPUs (Intel Xeon).", "Our DFT code, r²SCAN single point with band energies, 3 runs (20 atoms, 28 k-points): from 14 s (bands at 15 k-points) to 22 s (bands at 46 k-points) on 16 vCPUs (AMD EPYC), summing to 55 s.", "Our DFT code, r²SCAN single point with band energies (20 atoms, 3×3×3 k-mesh, bands at 4 k-points): 22 s on 4 vCPUs (Intel Xeon).", "Our DFT code, HSE06 single point with band energies, 2 runs (20 atoms, 3×3×3 k-mesh): 8.9 min (bands at 4 k-points) and 14 min (bands at 9 k-points) on 32 vCPUs (Intel Xeon).", "Our DFT code, HSE06 single point (20 atoms, 3×3×3 k-mesh): 2.7 min on 32 vCPUs (Intel Xeon).", "Our DFT code, r²SCAN DFPT permittivity and Born charges with their ground state (20 atoms, 3×3×3 k-mesh): 8.7 min on 16 vCPUs (AMD EPYC).", "Our DFT code, r²SCAN DFPT Γ-point phonons with their ground state (20 atoms, 3×3×3 k-mesh): 59 min on 16 vCPUs (Intel Xeon).", "pydefect, finite-size charge corrections, 12 runs: 2 to 3 s each on 4 vCPUs, summing to 27 s.", "Its runs, timed or not, include those on the perfect crystal, and any on an element, but not those behind its hull of competing phases."]}}